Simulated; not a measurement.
{"case": "B in place of Al or Ga at the interface of Al₀.₂₅Ga₀.₇₅As on GaAs(001)", "method": "The results below are calculated by density functional theory, and not measured. Each follows the name of its functional. The learned potential PET-MAD relaxed 92 starting structures. From its lowest, r²SCAN in our DFT code (PAW, 500 eV, Gaussian smearing of 0.1 eV) relaxed 8 to 0.02 eV/Å on a shifted 3×3 k-mesh, and gave the listed sites' values on 5×5. The cell keeps the clean superlattice's size. HSE06, also in our DFT code, ran on the whole cell at r²SCAN's structures. Its value is its difference from r²SCAN on 2×2, added to r²SCAN's. Taking that on 2×2 with another shift instead moves the energies and shifts that are given by up to 0.01 eV. Band edges are the bulk crystal's in the same functional, placed in the cell by the potential at its atoms. For the lower density, only each region's lowest site, and any undistorted rival of a distorted one, were relaxed again by r²SCAN in a wider cell, with spin where they had it and values on 3×3. The meshes leave a change of under about 0.03 eV between the densities unresolved. A site has spin only where a moment is given. Nothing has spin–orbit coupling.", "check_against_measurements": "Eight partition energies, of B, P and As between Si or Ge and SiGe and of Be and Zn at junctions on GaAs and InP, were compared with values worked out from measured concentrations, after scaling to the measured alloy where that differed. r²SCAN had the preferred side right in all eight and missed them by 0.05 eV (root mean square), and HSE06 by 0.07 eV, against 0.12 eV for guessing no preference. Arsenic was tested only against Ge, and the values on Si are means over two ordered alloys, of which that with 25% Ge gave P no preference. No measurement tested the segregation energies to the interface itself, the shifts, the offsets, any interstitial, any other dopant or host, or any other sort of junction.", "numerical_checks": "In 13 cases at such junctions, r²SCAN single points in VASP came within 0.02 eV of our DFT code's for one segregation energy each and any shift, and a finer k-mesh moved those by up to 0.02 eV. A longer search found no lower site for that energy. In eight more, with Li, Na, Cu, Br, Tl, Pb, Sc and Cd, r²SCAN in VASP came within 0.03 eV.", "limits": "This is one ordered interface at 0 K, with one dopant atom in each cell. It has no steps, dislocations, vacancies, clusters or second phases, which can dominate a real sample, and nothing tests whether so much of the dopant would dissolve.", "interface": "Calculated figures here are r²SCAN's, unless another method is named. The cell is a coherent (001) superlattice of 28 Å of GaAs and 28 Å of Al₀.₂₅Ga₀.₇₅As, in the zinc-blende structure, at r²SCAN's lattice constant of GaAs (a = 5.667 Å). The Al₀.₂₅Ga₀.₇₅As has under 0.1% of strain. The Al₀.₂₅Ga₀.₇₅As is an ordered stand-in for the random alloy, in which every As has one Al and three Ga neighbours. Its cation planes are alternately half Al and pure Ga, and the boundary is taken at the plane of Ga before the first with Al. The atoms and the period were relaxed in r²SCAN from the ideal lattice's sites. No intermixed or stepped interface was tried, and there are no dislocations.", "definitions": "The segregation energy is that of the cell with B on the lowest site found at the interface, less that with it on the lowest found in one side's interior, both in place of Al or Ga. It is negative where the dopant prefers the interface, which reaches from about 3.5 Å under the boundary to 3.5 Å over it. The boundary is the height at which GaAs, below, meets Al₀.₂₅Ga₀.₇₅As. The energies in sites count from that lowest site at the interface. Every cell is neutral and has one dopant, so in an interior too the dopants form a sheet. Its carriers can pass to the other side, 1 to 2 nm away, so that reference isn't a bulk crystal's at a set Fermi level. The shift is the rise that the dopant gives to the bands of Al₀.₂₅Ga₀.₇₅As against those of GaAs, from the electrostatic potential at each side's deep atoms, followed along its slope to the boundary. Only one of the cell's two interfaces is doped. An offset is the edge of Al₀.₂₅Ga₀.₇₅As less that of GaAs. Sites that replace different atoms are compared at the chemical potentials that the crystals GaAs and AlGa₃As₄ set. It wasn't tried in place of As or as an interstitial, where it may lie lower.", "dopant_density_in_1e14_per_cm2": 1.56, "segregation_energy_eV": {"from the interior of GaAs": {"r2SCAN": -0.01, "HSE06": -0.02}, "from the interior of Al₀.₂₅Ga₀.₇₅As": {"r2SCAN": 0.0, "HSE06": 0.0}}, "band_offset_shift_eV": {"r2SCAN": 0.0, "HSE06": 0.0}, "lowest_site_at_the_interface": {"relaxed_in": "r2SCAN", "place": "the second atomic layer of Al₀.₂₅Ga₀.₇₅As", "sort": "in place of Al", "height_over_the_boundary_A": 2.8, "neighbours": "4 As at 2.18 Å", "replaces_atom": 85}, "partition_energy_eV": {"inside Al₀.₂₅Ga₀.₇₅As less inside GaAs": {"r2SCAN": -0.01, "HSE06": -0.02}}, "band_offsets_eV": {"r2SCAN": {"clean": {"valence": -0.13, "conduction": 0.21}, "doped": {"valence": -0.13, "conduction": 0.21}}, "HSE06": {"clean": {"valence": -0.13, "conduction": 0.19}, "doped": {"valence": -0.13, "conduction": 0.19}}}, "at_a_lower_density_in_r2SCAN": {"dopant_density_in_1e14_per_cm2": 0.78, "segregation_energy_eV": {"from the interior of GaAs": -0.01, "from the interior of Al₀.₂₅Ga₀.₇₅As": 0.0}, "band_offset_shift_eV": 0.0, "neighbours_at_the_interface": "4 As at 2.17 Å"}, "sites": [{"relaxed_in": "r2SCAN", "place": "the interior of GaAs", "sort": "in place of Ga", "height_over_the_boundary_A": -14.2, "neighbours": "4 As at 2.18 to 2.19 Å", "replaces_atom": 37, "counts_as_the_interface": false, "energy_eV": {"r2SCAN": 0.01, "HSE06": 0.02}}, {"relaxed_in": "r2SCAN", "place": "the seventh atomic layer of GaAs", "sort": "in place of Ga", "height_over_the_boundary_A": -8.5, "neighbours": "4 As at 2.18 Å", "replaces_atom": 53, "counts_as_the_interface": false, "energy_eV": {"r2SCAN": 0.01}}, {"relaxed_in": "r2SCAN", "place": "the third atomic layer of GaAs", "sort": "in place of Ga", "height_over_the_boundary_A": -2.8, "neighbours": "4 As at 2.18 to 2.19 Å", "replaces_atom": 69, "counts_as_the_interface": true, "energy_eV": {"r2SCAN": 0.0, "HSE06": 0.01}, "band_offset_shift_eV": {"r2SCAN": 0.0, "HSE06": 0.0}}, {"relaxed_in": "r2SCAN", "place": "the first atomic layer of GaAs", "sort": "in place of Ga", "height_over_the_boundary_A": 0.0, "neighbours": "4 As at 2.18 to 2.19 Å", "replaces_atom": 77, "counts_as_the_interface": true, "energy_eV": {"r2SCAN": 0.03}, "band_offset_shift_eV": {"r2SCAN": -0.01}}, {"relaxed_in": "r2SCAN", "place": "the second atomic layer of Al₀.₂₅Ga₀.₇₅As", "sort": "in place of Al", "height_over_the_boundary_A": 2.8, "neighbours": "4 As at 2.18 Å", "replaces_atom": 85, "counts_as_the_interface": true, "energy_eV": {"r2SCAN": 0.0, "HSE06": 0.0}, "band_offset_shift_eV": {"r2SCAN": 0.0, "HSE06": 0.0}}, {"relaxed_in": "r2SCAN", "place": "the second atomic layer of Al₀.₂₅Ga₀.₇₅As", "sort": "in place of Ga", "height_over_the_boundary_A": 2.8, "neighbours": "4 As at 2.18 Å", "replaces_atom": 87, "counts_as_the_interface": true, "energy_eV": {"r2SCAN": 0.04}, "band_offset_shift_eV": {"r2SCAN": 0.0}}, {"relaxed_in": "r2SCAN", "place": "the interior of Al₀.₂₅Ga₀.₇₅As", "sort": "in place of Ga", "height_over_the_boundary_A": 11.3, "neighbours": "4 As at 2.18 Å", "replaces_atom": 109, "counts_as_the_interface": false, "energy_eV": {"r2SCAN": 0.06}}, {"relaxed_in": "r2SCAN", "place": "the interior of Al₀.₂₅Ga₀.₇₅As", "sort": "in place of Al", "height_over_the_boundary_A": 14.2, "neighbours": "4 As at 2.18 Å", "replaces_atom": 117, "counts_as_the_interface": false, "energy_eV": {"r2SCAN": 0.0, "HSE06": 0.0}}], "change_in_an_electrons_potential_energy": {"about": "In r²SCAN, with the dopant on that lowest site: the median over the other atoms in slices of 4 Å, against the deep atoms of GaAs.", "height_over_the_boundary_A": [-26, -22, -18, -14, -10, -6, -1, 2, 6, 10, 14, 18, 22, 26, 28], "eV": [0.0, 0.0, 0.0, 0.0, 0.0, 0.0, 0.01, -0.03, 0.01, 0.0, 0.0, 0.0, 0.0, 0.0, 0.0]}, "structures": {"about": "Cartesian positions in Å, both relaxed in r²SCAN. The doped one has the lowest site at the interface, and began from PET-MAD's relaxed structure. Atoms count from 1.", "cell": [[8.0147, 0.0, 0.0], [0.0, 8.0147, 0.0], [0.0, 0.0, 56.6979]], "boundary_z": 27.62, "clean": ["As 4.007 2.005 0.701", "As -0.001 6.013 0.701", "As 4.007 6.010 0.701", "As -0.001 2.002 0.701", "Ga -0.001 0.000 2.118", "Ga 4.007 4.007 2.118", "Ga 4.007 0.000 2.116", "Ga 0.000 4.007 2.116", "As 2.004 0.000 3.534", "As 6.011 4.007 3.534", "As 6.010 0.000 3.534", "As 2.003 4.007 3.534", "Ga 2.004 2.003 4.951", "Ga 6.011 6.011 4.951", "Ga 2.004 6.011 4.951", "Ga 6.011 2.004 4.951", "As 4.008 2.003 6.367", "As 0.000 6.011 6.368", "As 4.007 6.010 6.368", "As 0.000 2.003 6.367", "Ga 0.000 0.000 7.784", "Ga 4.007 4.007 7.784", "Ga 4.007 0.000 7.784", "Ga 0.000 4.007 7.784", "As 2.004 0.000 9.201", "As 6.011 4.007 9.201", "As 6.011 0.000 9.201", "As 2.004 4.007 9.201", "Ga 2.004 2.003 10.618", "Ga 6.011 6.011 10.618", "Ga 2.003 6.011 10.618", "Ga 6.011 2.004 10.618", "As 4.007 2.004 12.035", "As 0.000 6.011 12.035", "As 4.007 6.011 12.035", "As 0.000 2.004 12.034", "Ga -0.001 0.000 13.451", "Ga 4.007 4.008 13.451", "Ga 4.007 0.000 13.452", "Ga -0.001 4.007 13.451", "As 2.003 0.001 14.868", "As 6.010 4.008 14.868", "As 6.010 0.001 14.868", "As 2.003 4.008 14.868", "Ga 2.003 2.004 16.284", "Ga 6.010 6.012 16.285", "Ga 2.003 6.012 16.285", "Ga 6.010 2.005 16.284", "As 4.006 2.004 17.701", "As -0.001 6.012 17.701", "As 4.006 6.012 17.701", "As -0.001 2.005 17.701", "Ga -0.001 0.001 19.118", "Ga 4.006 4.008 19.118", "Ga 4.006 0.001 19.119", "Ga -0.001 4.008 19.118", "As 2.002 0.001 20.535", "As 6.009 4.008 20.535", "As 6.009 0.001 20.535", "As 2.002 4.008 20.535", "Ga 2.002 2.004 21.952", "Ga 6.009 6.011 21.952", "Ga 2.002 6.012 21.952", "Ga 6.010 2.004 21.952", "As 4.006 2.004 23.368", "As -0.002 6.011 23.368", "As 4.005 6.012 23.368", "As -0.002 2.005 23.368", "Ga -0.001 0.001 24.784", "Ga 4.006 4.008 24.784", "Ga 4.006 0.000 24.786", "Ga -0.001 4.008 24.786", "As 2.001 0.000 26.201", "As 6.008 4.007 26.201", "As 6.011 0.000 26.201", "As 2.004 4.007 26.201", "Ga 2.003 2.003 27.618", "Ga 6.010 6.011 27.618", "Ga 2.003 6.011 27.618", "Ga 6.010 2.003 27.618", "As 4.007 2.003 29.037", "As 0.000 6.011 29.037", "As 4.007 6.011 29.037", "As -0.001 2.003 29.037", "Al 0.000 0.000 30.454", "Al 4.008 4.007 30.453", "Ga 4.007 0.000 30.456", "Ga -0.001 4.007 30.456", "As 2.001 -0.001 31.872", "As 6.009 4.006 31.872", "As 6.013 -0.001 31.872", "As 2.006 4.006 31.872", "Ga 2.004 2.003 33.291", "Ga 6.011 6.010 33.291", "Ga 2.004 6.010 33.291", "Ga 6.011 2.003 33.291", "As 4.008 2.004 34.710", "As 0.000 6.012 34.710", "As 4.008 6.009 34.710", "As 0.000 2.002 34.710", "Al 0.000 0.000 36.127", "Al 4.007 4.007 36.127", "Ga 4.007 0.000 36.127", "Ga 0.000 4.007 36.127", "As 2.003 0.000 37.544", "As 6.010 4.007 37.545", "As 6.013 0.000 37.544", "As 2.006 4.007 37.544", "Ga 2.004 2.004 38.964", "Ga 6.011 6.011 38.964", "Ga 2.004 6.011 38.964", "Ga 6.011 2.003 38.964", "As 4.008 2.005 40.383", "As 0.000 6.013 40.383", "As 4.008 6.010 40.383", "As 0.000 2.002 40.383", "Al 0.000 0.000 41.800", "Al 4.007 4.008 41.800", "Ga 4.007 0.000 41.800", "Ga -0.001 4.007 41.800", "As 2.002 0.001 43.217", "As 6.009 4.008 43.217", "As 6.012 0.001 43.217", "As 2.005 4.008 43.217", "Ga 2.003 2.004 44.636", "Ga 6.010 6.011 44.637", "Ga 2.003 6.012 44.636", "Ga 6.010 2.004 44.636", "As 4.006 2.006 46.056", "As -0.001 6.013 46.056", "As 4.006 6.010 46.055", "As -0.001 2.003 46.055", "Al -0.001 0.000 47.473", "Al 4.006 4.008 47.473", "Ga 4.006 0.001 47.472", "Ga -0.001 4.008 47.472", "As 2.001 0.001 48.890", "As 6.008 4.008 48.890", "As 6.011 0.001 48.890", "As 2.003 4.008 48.890", "Ga 2.002 2.005 50.309", "Ga 6.010 6.012 50.309", "Ga 2.002 6.012 50.309", "Ga 6.010 2.004 50.309", "As 4.006 2.007 51.728", "As -0.001 6.014 51.728", "As 4.006 6.010 51.728", "As -0.001 2.002 51.728", "Al -0.001 0.001 53.147", "Al 4.006 4.008 53.147", "Ga 4.006 0.001 53.144", "Ga -0.001 4.008 53.144", "As 2.003 0.000 54.563", "As 6.010 4.008 54.563", "As 6.010 0.001 54.563", "As 2.003 4.007 54.563", "Ga 2.003 2.004 55.982", "Ga 6.010 6.011 55.982", "Ga 2.003 6.011 55.982", "Ga 6.011 2.004 55.982"], "doped": ["As 4.004 1.985 0.710", "As -0.003 5.992 0.710", "As 4.004 5.989 0.710", "As -0.003 1.982 0.710", "Ga -0.003 -0.020 2.133", "Ga 4.004 3.987 2.133", "Ga 4.004 -0.020 2.131", "Ga -0.003 3.987 2.131", "As 2.001 -0.020 3.554", "As 6.008 3.987 3.554", "As 6.007 -0.020 3.554", "As 2.000 3.987 3.554", "Ga 2.000 1.983 4.976", "Ga 6.008 5.991 4.976", "Ga 2.000 5.991 4.976", "Ga 6.008 1.983 4.976", "As 4.004 1.984 6.397", "As -0.003 5.991 6.398", "As 4.004 5.991 6.397", "As -0.003 1.983 6.398", "Ga -0.003 -0.020 7.820", "Ga 4.004 3.987 7.819", "Ga 4.004 -0.020 7.819", "Ga -0.003 3.987 7.819", "As 2.001 -0.020 9.242", "As 6.008 3.987 9.241", "As 6.007 -0.020 9.242", "As 2.001 3.987 9.241", "Ga 2.001 1.984 10.664", "Ga 6.007 5.991 10.664", "Ga 2.001 5.991 10.664", "Ga 6.007 1.984 10.664", "As 4.004 1.985 12.086", "As -0.003 5.990 12.085", "As 4.004 5.990 12.086", "As -0.003 1.984 12.085", "Ga -0.003 -0.020 13.505", "Ga 4.004 3.988 13.510", "Ga 4.004 -0.020 13.507", "Ga -0.003 3.987 13.508", "As 1.999 -0.020 14.927", "As 6.009 3.988 14.932", "As 6.009 -0.020 14.927", "As 1.999 3.988 14.932", "Ga 1.999 1.982 16.352", "Ga 6.009 5.994 16.352", "Ga 1.999 5.994 16.352", "Ga 6.009 1.982 16.352", "As 4.004 1.981 17.770", "As -0.003 5.996 17.777", "As 4.004 5.994 17.770", "As -0.003 1.979 17.777", "Ga -0.003 -0.020 19.210", "Ga 4.004 3.988 19.185", "Ga 4.004 -0.020 19.196", "Ga -0.003 3.988 19.191", "As 2.008 -0.020 20.628", "As 6.004 3.987 20.607", "As 6.000 -0.020 20.628", "As 2.004 3.987 20.607", "Ga 2.008 1.995 22.040", "Ga 6.000 5.980 22.039", "Ga 2.008 5.980 22.039", "Ga 6.000 1.995 22.040", "As 4.004 2.010 23.479", "As -0.003 5.982 23.445", "As 4.004 5.965 23.478", "As -0.003 1.993 23.445", "Ga -0.003 -0.020 24.843", "Ga 4.004 3.988 24.962", "Ga 4.004 -0.020 24.852", "Ga -0.003 3.987 24.876", "As 1.996 -0.020 26.255", "As 6.056 3.987 26.356", "As 6.012 -0.020 26.255", "As 1.951 3.987 26.356", "Ga 1.956 1.933 27.727", "Ga 6.051 6.042 27.727", "Ga 1.957 6.042 27.727", "Ga 6.052 1.933 27.727", "As 4.004 1.982 29.068", "As -0.003 6.194 29.234", "As 4.004 5.991 29.068", "As -0.003 1.781 29.235", "B -0.003 -0.020 30.471", "Al 4.004 3.987 30.469", "Ga 4.004 -0.020 30.454", "Ga -0.003 3.988 30.485", "As 1.797 -0.020 31.706", "As 6.008 3.988 31.869", "As 6.211 -0.020 31.706", "As 2.001 3.988 31.870", "Ga 1.949 1.941 33.212", "Ga 6.058 6.034 33.212", "Ga 1.949 6.034 33.212", "Ga 6.058 1.941 33.212", "As 4.004 1.938 34.585", "As -0.004 5.996 34.686", "As 4.004 6.037 34.585", "As -0.004 1.979 34.687", "Al -0.003 -0.020 36.098", "Al 4.004 3.987 35.981", "Ga 4.004 -0.020 36.065", "Ga -0.004 3.988 36.091", "As 2.008 -0.020 37.497", "As 5.979 3.987 37.464", "As 6.000 -0.020 37.497", "As 2.029 3.987 37.464", "Ga 2.011 1.991 38.905", "Ga 5.997 5.983 38.905", "Ga 2.011 5.983 38.905", "Ga 5.997 1.991 38.905", "As 4.004 1.988 40.340", "As -0.003 5.985 40.319", "As 4.004 5.986 40.340", "As -0.003 1.989 40.319", "Al -0.003 -0.020 41.737", "Al 4.004 3.987 41.762", "Ga 4.004 -0.020 41.756", "Ga -0.003 3.987 41.751", "As 1.994 -0.020 43.171", "As 6.009 3.987 43.178", "As 6.014 -0.020 43.171", "As 1.999 3.987 43.178", "Ga 1.998 1.982 44.599", "Ga 6.010 5.992 44.599", "Ga 1.998 5.992 44.599", "Ga 6.010 1.982 44.599", "As 4.004 1.984 46.021", "As -0.003 5.993 46.025", "As 4.004 5.990 46.021", "As -0.003 1.981 46.025", "Al -0.003 -0.020 47.448", "Al 4.004 3.987 47.443", "Ga 4.004 -0.020 47.445", "Ga -0.003 3.987 47.446", "As 2.000 -0.020 48.869", "As 6.005 3.987 48.867", "As 6.009 -0.020 48.869", "As 2.003 3.987 48.867", "Ga 2.001 1.984 50.292", "Ga 6.007 5.990 50.292", "Ga 2.001 5.990 50.292", "Ga 6.007 1.984 50.292", "As 4.004 1.986 51.717", "As -0.003 5.993 51.716", "As 4.004 5.988 51.717", "As -0.003 1.981 51.716", "Al -0.003 -0.020 53.140", "Al 4.004 3.987 53.141", "Ga 4.004 -0.020 53.138", "Ga -0.003 3.987 53.138", "As 2.000 -0.020 54.562", "As 6.008 3.987 54.562", "As 6.008 -0.020 54.562", "As 2.000 3.987 54.562", "Ga 2.000 1.983 55.986", "Ga 6.008 5.991 55.986", "Ga 2.000 5.991 55.986", "Ga 6.008 1.983 55.986"]}, "run_times": ["r²SCAN relaxation in our DFT code, 9 runs (160 atoms): 256 to 698 s each on 16 vCPUs (AMD EPYC, Intel Xeon).", "search of the dopant's sites with the learned potential PET-MAD (160 atoms): 201 s on 16 vCPUs (AMD EPYC).", "r²SCAN single point in our DFT code, 12 runs (2 to 160 atoms): 5 to 146 s each on 16 vCPUs (AMD EPYC).", "r²SCAN single point in our DFT code, 13 runs (160 to 320 atoms): 188 to 492 s each on 32 vCPUs (AMD EPYC).", "HSE06 single point in our DFT code, 10 runs (160 atoms): 171 to 220 s each on 32 vCPUs (AMD EPYC).", "HSE06 single point in our DFT code, 2 runs (2 to 8 atoms): 9 to 20 s each on 16 vCPUs (AMD EPYC).", "r²SCAN relaxation in our DFT code, 4 runs (320 atoms): 217 to 468 s each on 32 vCPUs (AMD EPYC).", "r²SCAN band edges of a bulk crystal in our DFT code, 4 runs (2 to 8 atoms): 2 to 15 s each on 16 vCPUs (AMD EPYC).", "HSE06 band edges of a bulk crystal in our DFT code, 2 runs (2 to 8 atoms): 8 to 34 s each on 16 vCPUs (AMD EPYC)."]}